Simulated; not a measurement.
{"formula": "Li3US4", "space_group": "P2/c", "property": "electric field gradients and quadrupole couplings", "method": {"name": "r²SCAN", "program": "dft", "known_error": "In our tests on 74 crystals, none a known magnet or with a U, 83 quadrupole couplings lay typically 10% from the measured ones, but small ones can be far off, and in four salts with nearly degenerate d orbitals Fe's Mössbauer splittings were mostly 1.6 to 3 times too large."}, "notes": ["The gradients are for atoms at rest. Vzz is the tensor's principal value of largest size. A coupling is the size of eQVzz/h, for the isotope's tabulated quadrupole moment Q (Stone, IAEA, INDC(NDS)-0833, 2021). A site's number counts its element's sites in the structure's order.", "Spin–orbit coupling is left out, which can move the gradients at and beside U. In our tests it moved some heavy elements' by next to nothing, and Bi's in Bi₂Se₃ by over half.", "The gradients are those of the magnetic state, whose order, uneven filling of the orbitals or slight distortion can give a site a gradient or an asymmetry that the structure's symmetry forbids. Where it makes a site's atoms differ, the largest is given. An NQR line leaves out the hyperfine field of that order, which would split it.", "The remaining notes are on the crystal's structure and ground state.", "A partly filled 5f shell has several states in r²SCAN, and a calculation can end in one that is up to 0.1 eV per atom above the lowest, with another gap and another ranking of the magnetic orders.", "The ground state's moments on uranium are the spins alone, without the orbital moments that spin–orbit coupling brings. The real moments on uranium, and their order, may be quite different, or they may vanish.", "r²SCAN puts the filled 5f levels of uranium too high and the empty ones too low, so the real gap may be much wider than r²SCAN's.", "With spin–orbit coupling a gap in r²SCAN is usually too narrow, so it needn't be nearer the real one than the gap without.", "r²SCAN can choose the wrong magnetic order, or give one to a crystal that really has none."], "structure": {"cell": {"a": 6.484, "b": 7.569, "c": 6.649, "beta": 110.38}, "sites": [["Li", "2e", 0, 0.1029, 0.25], ["Li", "2e", 0, 0.6433, 0.25], ["Li", "2f", 0.5, 0.884, 0.25], ["U", "2f", 0.5, 0.356, 0.25], ["S", "4g", 0.2472, 0.1267, 0.0106], ["S", "4g", 0.261, 0.3866, 0.4995]], "relaxed_in": "r²SCAN", "starting_structure": "a guess, made by putting other elements into another crystal's structure, and relaxing or resizing it with learned potentials"}, "values": {"sites": {"Li1": {"Vzz_1e21_V_per_m2": -0.061, "asymmetry": 0.23, "Vzz_axis": "towards a neighbouring S", "isotope": "7Li", "quadrupole_coupling_size_MHz": 0.059, "highest_NQR_line_MHz": 0.03}, "Li2": {"Vzz_1e21_V_per_m2": 0.074, "asymmetry": 0.35, "Vzz_axis": "towards a neighbouring S", "isotope": "7Li", "quadrupole_coupling_size_MHz": 0.071, "highest_NQR_line_MHz": 0.036}, "Li3": {"Vzz_1e21_V_per_m2": 0.021, "asymmetry": 0.47, "Vzz_axis": "at 80° to its shortest bond (to S)", "isotope": "7Li", "quadrupole_coupling_size_MHz": 0.02, "highest_NQR_line_MHz": 0.011}, "U": {"Vzz_1e21_V_per_m2": null}, "S1": {"Vzz_1e21_V_per_m2": -1.54, "asymmetry": 0.78, "isotope": "33S", "quadrupole_coupling_size_MHz": 2.58, "highest_NQR_line_MHz": 1.42}, "S2": {"Vzz_1e21_V_per_m2": 0.96, "asymmetry": 0.32, "isotope": "33S", "quadrupole_coupling_size_MHz": 1.62, "highest_NQR_line_MHz": 0.822}}}, "ground_state": {"method": "r²SCAN", "program": "dft", "energy_above_hull_meV_per_atom": 0, "magnetic_order": "antiferromagnetic"}, "notes_on_the_results": {"notes": ["In 10²¹ V/m², Vzz comes out as +7.24 (asymmetry 0.37) at U. That isn't given as a value, since the f shell may be partly filled, and this calculation can't be relied on for which of its orbitals are filled."]}, "run_times": {"this_property": ["r²SCAN single point with electric field gradients (32 atoms, 64 k-points, spin-polarised): 70 s on 16 vCPUs (Intel Xeon)."]}}